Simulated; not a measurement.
{"title": "Surface group's replacement, on β-Si₃N₄(10-10) with 4.5 NH₂ and 4.5 NH per nm²: H₂O replaces a surface NH₂ with OH, releasing NH₃", "sort": "surface group's replacement", "process": "Steps of this sort occur in a surface's treatment before or during atomic layer deposition. These molecules and this surface are one of many combinations that were calculated for comparison, and need not be a working process.", "equation": "NH₂* + H₂O → OH* + NH₃", "notation": "A star marks what is bound to the surface.", "surface": "β-Si₃N₄(10-10) with 4.5 NH₂ and 4.5 NH per nm²", "molecules": ["H₂O, water", "NH₃, ammonia"], "series": [{"series": "on several surfaces: H₂O replaces a surface NH₂ with OH, releasing NH₃", "what_changes": "the surface", "here": "β-Si₃N₄(10-10) with 4.5 NH₂ and 4.5 NH per nm²"}, {"series": "on β-Si₃N₄(10-10) with 4.5 NH₂ and 4.5 NH per nm²: HY replaces a surface NH₂ with Y, releasing NH₃", "what_changes": "the molecule HY", "here": "H₂O"}], "method": {"slab": "The slab was cut from the bulk crystal, with six planes of Si. Its lowest layers are held at the bulk's places, and their cut bonds are capped with H. Its top was annealed with the learned potential PET-MAD-S 1.6, and r²SCAN+rVV10 then chose among several forms. The cell has r²SCAN+rVV10's own lattice constants. For this record DFT relaxed all but the 48 held atoms of the slab's 120 (Si₃₆N₅₄H₃₀), in a periodic cell of 11.56 by 11.56 Å at 98° (1.32 nm²) that is 22.5 Å high. Any DFT that went into making the slab beforehand, as for its lattice constants, was done in our DFT code, another plane-wave PAW code.", "dft": "Plane-wave PAW DFT in VASP 6.6.1, with a cutoff of 500 eV, the Γ point alone, Gaussian smearing of 0.01 eV and a dipole correction. Each gas is one molecule in a box, at the same cutoff. The PAW datasets are VASP's H_GW, N_GW_new, O_GW_new and Si, whose projectors are applied in real space on slabs. Structures were converged on r²SCAN+rVV10's own forces, to 0.03 eV/Å unless a doubt says otherwise, by our optimiser, in which a learned potential only chooses the next point. Each energy is then a single point from a fresh start, with its total moment held at a whole number. Where a closed shell on a slab had orbitals that polarise easily, or a narrow gap, a start with opposed moments was tried too, and a triplet if that won, if the gap was narrow or, in r²SCAN+rVV10, if one atom had filled and empty levels close together. A molecule with a small gap was tried at other total moments. Other methods began from r²SCAN+rVV10's moments, and on a slab kept an open shell's total. The lowest state is given, and that search can miss a lower one. The values in HSE06-D3(BJ), rev-vdW-DF2 and RPBE are such single points on r²SCAN+rVV10's structures, and not those methods' own minima or saddles. RPBE has no dispersion term, so can put a state that dispersion binds, as it does a large adsorbed molecule, far too high. Short launches in RPBE start each run, seed its spins, and print the charges of r²SCAN+rVV10's orbitals, which they then hold still. Their energies and forces, of which VASP can warn, aren't used.", "search": "Paths were searched with the potential PET-MAD (PET-MAD-S 1.6, learned from r²SCAN without spin), with D3(BJ) added. From 2 choices of reacting atoms it relaxed 190 poses with the bonds half made, tried to climb from 18 of them to saddles, and drove the bonds from 20 other starts, and found 20 paths, repeats included. The choices were of these sorts: in place of an NH₂ bonded to one Si, with the molecule's hydrogen going straight to the NH₂; in place of an NH₂ bonded to one Si, with the molecule's proton passed on by an NH₂ bonded to one Si. A second learned potential made 132 further searches for saddles and relaxed 200 poses of the adsorbed gas. The path that is given began as the second potential's proposal. 7 of the lowest paths were then tried in DFT. The record gives one that runs downhill from the gas if there is one, and otherwise the lowest, preferring those without side reactions. Each saddle has a negative curvature in DFT, and was followed down on both sides. A lower path, or another reaction altogether, may exist. Any barrier between the gas and the path's start wasn't searched for in DFT.", "clusters": "A value “on a cluster” is the slab's in HSE06-D3(BJ), plus the named method's less HSE06-D3(BJ)'s on H13N5OSi2, which is cut from each structure around the reacting atoms, with H on its 7 cut bonds. A gas is its own cluster. Those runs are PySCF's, all-electron and scalar-relativistic (X2C), with density fitting and no counterpoise correction. The functionals are in x2c-TZVPPall with added diffuse functions, and the VV10 and rVV10 terms are evaluated on densities that were converged without them. CCSD(T) is on restricted Hartree–Fock orbitals in x2c-TZVPPall, with a frozen core, and without the empty natural orbitals that MP2 and HSE06 hardly fill. MP2 adds those orbitals and the step to x2c-QZVPPall with diffuse functions, without extrapolating. Whatever the cluster leaves out, such as most of a molecule's binding by dispersion, stays the hybrid's. As a test of the cut, the change from r²SCAN+rVV10 to HSE06-D3(BJ) in the barrier differs by 0.03 eV between cluster and slab, or 3% of that value. In six other cases, ωB97M-V's values on a cluster lay a mean 0.07 eV (6%) from its values on the whole slab in our DFT code, mostly binding more, and 0.19 eV (25%) for one adsorption.", "zero_point_terms": "They are harmonic, from the vibrations of 14 atoms at and around the reacting bonds, with all the others held. Each is for r²SCAN+rVV10's own states, and needn't suit a method whose value is between others. DFT's are from central differences of 0.03 Å, which soften the turning of an X–H, so that a free H₂'s or HF's reads up to about 200i cm⁻¹. "}, "known_errors": ["This sort of step hasn't been checked against measurements. Where 17 of our saddles' energies from the gas were set against experiments, mostly for small molecules on silicon and metals, r²SCAN+rVV10 was off by 0.38 eV on average (70% of their mean size), and too low in 16. On the same structures the error was 0.30 eV (55%) in rev-vdW-DF2, 0.28 eV (51%) in RPBE. These checks, and any counts of repeated searches, are from calculations in our DFT code, another code. On our DFT code's structures for 81 cases, VASP's barriers and energies differed from that code's by a mean 0.016 eV in r²SCAN+rVV10 (1.4% of their mean size), by 0.009 eV or less in HSE06-D3(BJ) and RPBE (under 1%), and by 0.031 eV in rev-vdW-DF2 (3%). In the 38 quickest of 64 cases that were repeated whole, r²SCAN+rVV10's values differed by a median 0.013 eV (1%). But three of those searches ended with another path or site, and had values up to fourfold, or 1.5 eV, apart.", "In 97 random steps of this kind, searched with one potential, a second search with twice the tries found a path more than 0.1 eV lower, or one with no barrier, in 16, where barriers averaged 0.9 eV. Three slower ones hadn't ended, and neither search can find a mechanism that wasn't among its routes.", "In our DFT code, a finer k-mesh moved barriers and reaction energies by under 0.01 eV on average (under 1%), and by 0.17 eV at most.", "Energies are electronic ones, extrapolated to no smearing, with no zero-point, thermal or entropy terms and no spin–orbit coupling. They hold for this slab and coverage, and the slab's size wasn't varied for this case."], "reacting_bonds": {"site_and_mechanism": "in place of an NH₂ bonded to one Si, with the molecule's proton passed on by an NH₂ bonded to one Si", "bonds_to_form": ["Si79–O121", "H122–N105", "H117–N103"], "bonds_to_break": ["O121–H122", "N105–H117"], "bonds_free_to_break_or_stay": ["Si79–N103"]}, "outcome": "Three saddles were found on the path.", "values": [{"quantity": "barrier", "definition": "The energy of saddle 1 less that of the adsorbed complex. It's the path's largest rise from a minimum to a later saddle. The path itself starts 0.10 eV above the latter, and no barrier between those two was calculated.", "eV": {"r²SCAN+rVV10": 1.22, "CCSD(T) on a cluster": 1.39, "HSE06-D3(BJ)": 1.32, "rev-vdW-DF2": 1.14, "RPBE": 1.38, "ωB97M-V on a cluster": 1.31}, "agreement": "The slab's 3 methods with dispersion span 0.18 eV, or 15% of r²SCAN+rVV10's value.", "zero_point_term_to_add_eV": {"r²SCAN+rVV10": 0.0}}, {"quantity": "saddle's energy from the gas", "definition": "The energy of saddle 1 less that of the reactants apart. It's negative where the saddle lies below the gas's level.", "eV": {"r²SCAN+rVV10": 0.61, "CCSD(T) on a cluster": 0.81, "HSE06-D3(BJ)": 0.72, "rev-vdW-DF2": 0.55, "RPBE": 1.16, "ωB97M-V on a cluster": 0.72}, "agreement": "The slab's 3 methods with dispersion agree on the sign, and span 0.17 eV, or 28% of r²SCAN+rVV10's value. RPBE, without dispersion, has the same sign as r²SCAN+rVV10.", "zero_point_term_to_add_eV": {"r²SCAN+rVV10": 0.08}}, {"quantity": "reverse barrier", "definition": "The energy of saddle 1 less that of the path's end. It's the largest such rise on the way back from the path's end.", "eV": {"r²SCAN+rVV10": 1.69, "CCSD(T) on a cluster": 1.83, "HSE06-D3(BJ)": 1.73, "rev-vdW-DF2": 1.55, "RPBE": 1.85, "ωB97M-V on a cluster": 1.77}, "agreement": "The slab's 3 methods with dispersion span 0.18 eV, or 11% of r²SCAN+rVV10's value.", "zero_point_term_to_add_eV": {"r²SCAN+rVV10": -0.02}}, {"quantity": "adsorption energy", "definition": "The energy of the adsorbed complex less that of the reactants apart. It's negative where the gas binds, before it reacts. Only places near the reacting sites were searched.", "eV": {"r²SCAN+rVV10": -0.61, "CCSD(T) on a cluster": -0.58, "HSE06-D3(BJ)": -0.6, "rev-vdW-DF2": -0.59, "RPBE": -0.22, "ωB97M-V on a cluster": -0.59}, "agreement": "The slab's 3 methods with dispersion agree on the sign, and span 0.02 eV, or 3% of r²SCAN+rVV10's value. RPBE, without dispersion, has the same sign as r²SCAN+rVV10.", "zero_point_term_to_add_eV": {"r²SCAN+rVV10": 0.08}}, {"quantity": "reaction energy", "definition": "The energy of the products apart less that of the reactants apart. It's negative where the step releases energy. The surface after was relaxed from this path's end, and may not be in its lowest form.", "eV": {"r²SCAN+rVV10": -0.66, "CCSD(T) on a cluster": -0.62, "HSE06-D3(BJ)": -0.59, "rev-vdW-DF2": -0.61, "RPBE": -0.65, "ωB97M-V on a cluster": -0.63}, "agreement": "The slab's 3 methods with dispersion agree on the sign, and span 0.07 eV, or 11% of r²SCAN+rVV10's value. RPBE, without dispersion, has the same sign as r²SCAN+rVV10.", "zero_point_term_to_add_eV": {"r²SCAN+rVV10": 0.03}}, {"quantity": "reaction energy to the lowest product found", "definition": "The same equation's energy, to the lowest product of a separate search over sites and conformers, which a learned potential proposed and DFT relaxed. No path to that product was calculated. This case's series take this value. Its route or site, before it relaxed: in place of an NH₂ bonded to one Si, with the molecule's hydrogen going straight to the NH₂. In it Si79 is bonded to O121, N67, N69 and N65; O121 is bonded to H123 and Si79.", "eV": {"r²SCAN+rVV10": -0.79, "HSE06-D3(BJ)": -0.71, "rev-vdW-DF2": -0.74, "RPBE": -0.81}, "agreement": "The slab's 3 methods with dispersion agree on the sign, and span 0.08 eV, or 10% of r²SCAN+rVV10's value. RPBE, without dispersion, has the same sign as r²SCAN+rVV10."}, {"quantity": "reaction energy before anything leaves", "definition": "The energy of the path's end less that of the reactants apart.", "eV": {"r²SCAN+rVV10": -1.08, "CCSD(T) on a cluster": -1.02, "HSE06-D3(BJ)": -1.01, "rev-vdW-DF2": -1.0, "RPBE": -0.69, "ωB97M-V on a cluster": -1.04}, "agreement": "The slab's 3 methods with dispersion agree on the sign, and span 0.08 eV, or 7% of r²SCAN+rVV10's value. RPBE, without dispersion, has the same sign as r²SCAN+rVV10.", "zero_point_term_to_add_eV": {"r²SCAN+rVV10": 0.1}}, {"quantity": "desorption energy of what leaves", "definition": "The energy of the products apart less that of the path's end. It includes the surface's relaxation afterwards, and no barrier to it was searched for.", "eV": {"r²SCAN+rVV10": 0.42, "CCSD(T) on a cluster": 0.4, "HSE06-D3(BJ)": 0.42, "rev-vdW-DF2": 0.4, "RPBE": 0.04, "ωB97M-V on a cluster": 0.41}, "agreement": "The slab's 3 methods with dispersion agree on the sign, and span 0.02 eV, or 5% of r²SCAN+rVV10's value. RPBE, without dispersion, has the same sign as r²SCAN+rVV10.", "zero_point_term_to_add_eV": {"r²SCAN+rVV10": -0.06}}], "rate_constants": {"about": "log₁₀ of rates in s⁻¹ over one saddle at one site, by harmonic transition-state theory. Each takes its method's energies, and r²SCAN+rVV10's quantum vibrations of the atoms that the zero-point terms cover, with those under 50 cm⁻¹ raised to that. The spread is that of the methods with dispersion. It isn't the whole error, since tunnelling, other paths, anharmonic motion and the other atoms' entropy are left out. None is given where a barrier is too low for the theory, or from a molecule that the method binds by under 3kT. They haven't been checked against measurements, and aren't rates of growth or etching.", "tables": [{"of": "From the gas over saddle 1. It's for a free site and an ideal gas at 1 Torr, and holds while adsorbed molecules mostly desorb again. None is given where they would mostly fill the site.", "rates": [{"celsius": 100, "log10_per_second": {"r²SCAN+rVV10": -7.2, "CCSD(T) on a cluster": -9.9, "HSE06-D3(BJ)": -8.7, "rev-vdW-DF2": -6.4, "RPBE": -14.6, "ωB97M-V on a cluster": -8.8}, "spread_in_decades": 3.5}, {"celsius": 200, "log10_per_second": {"r²SCAN+rVV10": -5.4, "CCSD(T) on a cluster": -7.5, "HSE06-D3(BJ)": -6.6, "rev-vdW-DF2": -4.7, "RPBE": -11.2, "ωB97M-V on a cluster": -6.6}, "spread_in_decades": 2.8}, {"celsius": 300, "log10_per_second": {"r²SCAN+rVV10": -4.2, "CCSD(T) on a cluster": -5.9, "HSE06-D3(BJ)": -5.1, "rev-vdW-DF2": -3.6, "RPBE": -9.0, "ωB97M-V on a cluster": -5.2}, "spread_in_decades": 2.3}, {"celsius": 400, "log10_per_second": {"r²SCAN+rVV10": -3.3, "CCSD(T) on a cluster": -4.8, "HSE06-D3(BJ)": -4.1, "rev-vdW-DF2": -2.8, "RPBE": -7.4, "ωB97M-V on a cluster": -4.1}, "spread_in_decades": 2.0}]}, {"of": "From the adsorbed complex over saddle 1. The molecule can desorb instead, so this doesn't rank gases by how readily they react.", "rates": [{"celsius": 100, "log10_per_second": {"r²SCAN+rVV10": -4.7, "CCSD(T) on a cluster": -6.9, "HSE06-D3(BJ)": -5.9, "rev-vdW-DF2": -3.5, "RPBE": -6.7, "ωB97M-V on a cluster": -5.8}, "spread_in_decades": 3.4}, {"celsius": 200, "log10_per_second": {"r²SCAN+rVV10": -1.2, "CCSD(T) on a cluster": -3.0, "HSE06-D3(BJ)": -2.3, "rev-vdW-DF2": -0.3, "RPBE": -2.9, "ωB97M-V on a cluster": -2.2}, "spread_in_decades": 2.7}, {"celsius": 300, "log10_per_second": {"r²SCAN+rVV10": 1.0, "CCSD(T) on a cluster": -0.5, "HSE06-D3(BJ)": 0.1, "rev-vdW-DF2": 1.7, "RPBE": null, "ωB97M-V on a cluster": 0.2}, "spread_in_decades": 2.2}, {"celsius": 400, "log10_per_second": {"r²SCAN+rVV10": 2.5, "CCSD(T) on a cluster": 1.3, "HSE06-D3(BJ)": 1.8, "rev-vdW-DF2": 3.1, "RPBE": null, "ωB97M-V on a cluster": 1.9}, "spread_in_decades": 1.8}]}, {"of": "Backwards from the path's end over saddle 1. The molecule can desorb instead, so this doesn't rank gases by how readily they react.", "rates": [{"celsius": 100, "log10_per_second": {"r²SCAN+rVV10": -11.2, "CCSD(T) on a cluster": -13.1, "HSE06-D3(BJ)": -11.7, "rev-vdW-DF2": -9.3, "RPBE": null, "ωB97M-V on a cluster": -12.2}, "spread_in_decades": 3.8}, {"celsius": 200, "log10_per_second": {"r²SCAN+rVV10": -6.5, "CCSD(T) on a cluster": -8.0, "HSE06-D3(BJ)": -6.9, "rev-vdW-DF2": -5.0, "RPBE": null, "ωB97M-V on a cluster": -7.3}, "spread_in_decades": 3.0}, {"celsius": 300, "log10_per_second": {"r²SCAN+rVV10": -3.5, "CCSD(T) on a cluster": -4.7, "HSE06-D3(BJ)": -3.8, "rev-vdW-DF2": -2.2, "RPBE": null, "ωB97M-V on a cluster": -4.1}, "spread_in_decades": 2.5}, {"celsius": 400, "log10_per_second": {"r²SCAN+rVV10": -1.3, "CCSD(T) on a cluster": -2.4, "HSE06-D3(BJ)": -1.6, "rev-vdW-DF2": -0.3, "RPBE": null, "ωB97M-V on a cluster": -1.9}, "spread_in_decades": 2.1}]}]}, "notes": ["Where two minima follow each other on the path, the saddle between them wasn't located. They can differ in conformation or in bonding.", "HSE06-D3(BJ)'s exact exchange is on VASP's coarser grid (PRECFOCK = Fast). "], "states": {"about": "All of these are r²SCAN+rVV10's, unless a key names another method. An atom's number is its place in the cell, and a bonded neighbour is any atom within about 1.3 times the sum of the covalent radii, which at a saddle can be a mere contact. Energies count from the surface before the step, with any arriving gas far away. An imaginary wavenumber is from DFT's curvature along a direction that the optimiser's model gave, so its size is roughly a lower limit. Stiff vibrations are the harmonic ones above 1300 cm⁻¹, of the atoms around the reacting bonds alone. A slab's gap and edges are those of the whole thin slab at its k-points, surface states and underside included, so they aren't the material's own. Where a molecule has no bound empty level, its LUMO is a state of its box. The dipole is the whole cell's, and is positive where its positive end is on top. Bader's charges are from VASP's smooth valence density, in basins that critic2 found, and in tests lay up to 0.23 e from those of our DFT code (about 6% of Si's, and 10% of H's). ", "in_order": [{"state": "the surface before the step", "is": "a minimum", "lengths_Å": {"H117–N103": 2.88, "N105–H117": 1.01, "Si79–N103": 1.73}, "stiff_vibrations_per_cm": [1583, 1597, 3422, 3430, 3530, 3532], "bonded_neighbours_Å": {"Si79": "N103 1.73, N67 1.73, N65 1.73, N69 1.74", "N103": "H115 1.01, H113 1.02, Si79 1.73", "N105": "H117 1.01, H112 1.02, Si81 1.73", "H117": "N105 1.01"}, "bader_charges_e": {"Si79": 3.1, "N103": -1.67, "N105": -1.66, "H117": 0.42}, "gap_eV": {"r²SCAN+rVV10": 4.12, "HSE06-D3(BJ)": 4.67}, "band_edges_from_the_vacuum_eV": {"r²SCAN+rVV10": {"highest_filled": -4.84, "lowest_empty": -0.72}, "HSE06-D3(BJ)": {"highest_filled": -5.51, "lowest_empty": -0.84}}, "dipole_e_Å": 0.64}, {"state": "the arriving gas", "is": "a molecule of H₂O", "lengths_Å": {"O121–H122": 0.96}, "stiff_vibrations_per_cm": [1629, 3778, 3882], "bonded_neighbours_Å": {"O121": "H122 0.96, H123 0.96", "H122": "O121 0.96"}, "bader_charges_e": {"O121": -1.25, "H122": 0.62}, "homo_lumo_gap_eV": {"r²SCAN+rVV10": 7.19, "HSE06-D3(BJ)": 7.95}}, {"state": "the adsorbed complex", "is": "a minimum off the path, the lowest that was found with the gas whole, which may lie at another site", "energy_eV": -0.61, "lengths_Å": {"O121–H122": 0.96, "H123–N77": 1.84, "O121–H100": 2.09}, "bonded_neighbours_Å": {"N77": "H101 1.03, Si59 1.74, Si53 1.74", "H100": "N76 1.02", "O121": "H122 0.96, H123 0.99", "H122": "O121 0.96", "H123": "O121 0.99"}, "bader_charges_e": {"N77": -1.99, "H100": 0.49, "O121": -1.3, "H122": 0.61, "H123": 0.65, "sum over the atoms from the gas": -0.04}, "gap_eV": {"r²SCAN+rVV10": 4.23, "HSE06-D3(BJ)": 4.81}, "dipole_e_Å": 0.52}, {"state": "the path's start", "is": "a minimum", "energy_eV": -0.51, "lengths_Å": {"Si79–O121": 3.69, "H122–N105": 1.84, "H117–N103": 2.3, "O121–H122": 0.99, "N105–H117": 1.01, "Si79–N103": 1.73}}, {"state": "saddle 1", "is": "a saddle", "energy_eV": 0.61, "lengths_Å": {"Si79–O121": 2.38, "H122–N105": 1.11, "H117–N103": 2.21, "O121–H122": 1.58, "N105–H117": 1.02, "Si79–N103": 1.74}, "angles_deg": {"H122–O121–Si79": 87, "N103–Si79–O121": 76, "O121–H122–N105": 156, "H117–N105–H122": 103, "N105–H117–N103": 117, "Si79–N103–H117": 99}, "imaginary_wavenumber_per_cm": 218, "bonded_neighbours_Å": {"Si79": "N103 1.74, N67 1.74, N69 1.75, N65 1.80", "N103": "H115 1.01, H113 1.01, Si79 1.74", "N105": "H117 1.02, H112 1.03, H122 1.11, Si81 1.84", "H117": "N105 1.02", "O121": "H123 0.96", "H122": "N105 1.11"}, "bader_charges_e": {"Si79": 3.09, "N103": -1.65, "N105": -1.6, "H117": 0.49, "O121": -1.31, "H122": 0.57}, "gap_eV": {"r²SCAN+rVV10": 3.78, "HSE06-D3(BJ)": 4.35}, "dipole_e_Å": 0.87}, {"state": "intermediate 1", "is": "a minimum", "energy_eV": 0.21, "lengths_Å": {"Si79–O121": 1.79, "H122–N105": 1.02, "H117–N103": 1.95, "O121–H122": 2.55, "N105–H117": 1.04, "Si79–N103": 1.78}}, {"state": "intermediate 2", "is": "a minimum", "energy_eV": 0.17, "lengths_Å": {"Si79–O121": 1.77, "H122–N105": 1.02, "H117–N103": 1.82, "O121–H122": 2.8, "N105–H117": 1.05, "Si79–N103": 1.78}}, {"state": "saddle 2", "is": "a saddle", "energy_eV": 0.29, "lengths_Å": {"Si79–O121": 1.76, "H122–N105": 1.02, "H117–N103": 1.3, "O121–H122": 2.95, "N105–H117": 1.29, "Si79–N103": 1.85}, "angles_deg": {"H122–O121–Si79": 87, "N103–Si79–O121": 82, "O121–H122–N105": 101, "H117–N105–H122": 104, "N105–H117–N103": 162, "Si79–N103–H117": 98}, "imaginary_wavenumber_per_cm": 847, "bonded_neighbours_Å": {"Si79": "O121 1.76, N67 1.78, N69 1.78, N103 1.85, N65 1.96", "N103": "H113 1.01, H115 1.01, H117 1.30, Si79 1.85", "N105": "H122 1.02, H112 1.02, H117 1.29, Si81 1.80", "H117": "N105 1.29, N103 1.30", "O121": "H123 0.97, Si79 1.76", "H122": "N105 1.02"}, "bader_charges_e": {"Si79": 3.11, "N103": -1.53, "N105": -1.58, "H117": 0.51, "O121": -1.47, "H122": 0.45}, "gap_eV": {"r²SCAN+rVV10": 3.95, "HSE06-D3(BJ)": 4.49}, "dipole_e_Å": 0.78}, {"state": "intermediate 3", "is": "a minimum", "energy_eV": 0.18, "lengths_Å": {"Si79–O121": 1.76, "H122–N105": 1.02, "H117–N103": 1.07, "O121–H122": 2.82, "N105–H117": 1.72, "Si79–N103": 1.94}}, {"state": "saddle 3", "is": "a saddle", "energy_eV": 0.34, "lengths_Å": {"Si79–O121": 1.72, "H122–N105": 1.01, "H117–N103": 1.03, "O121–H122": 2.41, "N105–H117": 2.01, "Si79–N103": 2.4}, "angles_deg": {"H122–O121–Si79": 95, "N103–Si79–O121": 71, "O121–H122–N105": 115, "H117–N105–H122": 93, "N105–H117–N103": 143, "Si79–N103–H117": 94}, "bonded_neighbours_Å": {"Si79": "O121 1.72, N69 1.76, N67 1.76, N65 1.80", "N103": "H115 1.01, H113 1.01, H117 1.03", "N105": "H122 1.01, H112 1.02, Si81 1.73", "H117": "N103 1.03", "O121": "H123 0.97, Si79 1.72", "H122": "N105 1.01"}, "bader_charges_e": {"Si79": 3.09, "N103": -1.31, "N105": -1.68, "H117": 0.47, "O121": -1.45, "H122": 0.45}, "gap_eV": {"r²SCAN+rVV10": 4.0, "HSE06-D3(BJ)": 4.6}, "dipole_e_Å": 0.69}, {"state": "the path's end", "is": "a minimum", "energy_eV": -1.08, "lengths_Å": {"Si79–O121": 1.65, "H122–N105": 1.01, "H117–N103": 1.02, "O121–H122": 1.98, "N105–H117": 4.03, "Si79–N103": 4.04}, "bonded_neighbours_Å": {"Si79": "O121 1.65, N69 1.72, N67 1.73, N65 1.73", "N103": "H115 1.01, H113 1.02, H117 1.02", "N105": "H112 1.01, H122 1.01, Si81 1.71", "H117": "N103 1.02", "O121": "H123 0.99, Si79 1.65", "H122": "N105 1.01"}, "bader_charges_e": {"Si79": 3.13, "N103": -1.3, "N105": -1.7, "H117": 0.45, "O121": -1.5, "H122": 0.48}, "gap_eV": {"r²SCAN+rVV10": 4.1, "HSE06-D3(BJ)": 4.68}, "dipole_e_Å": 0.61}, {"state": "the surface after the step", "is": "a minimum", "lengths_Å": {"Si79–O121": 1.64, "H122–N105": 1.01, "O121–H122": 1.96}, "stiff_vibrations_per_cm": [1555, 3282, 3479, 3593], "bonded_neighbours_Å": {"Si79": "O121 1.64, N69 1.71, N65 1.73, N67 1.74", "N105": "H112 1.01, H122 1.01, Si81 1.71", "O121": "H123 0.99, Si79 1.64", "H122": "N105 1.01"}, "bader_charges_e": {"Si79": 3.13, "N105": -1.7, "O121": -1.5, "H122": 0.48}, "gap_eV": {"r²SCAN+rVV10": 4.07, "HSE06-D3(BJ)": 4.62}, "band_edges_from_the_vacuum_eV": {"r²SCAN+rVV10": {"highest_filled": -4.89, "lowest_empty": -0.82}, "HSE06-D3(BJ)": {"highest_filled": -5.57, "lowest_empty": -0.94}}, "dipole_e_Å": 0.6}, {"state": "the leaving gas", "is": "a molecule of NH₃", "lengths_Å": {"H117–N103": 1.01}, "stiff_vibrations_per_cm": [1661, 1666, 3448, 3570, 3572], "bonded_neighbours_Å": {"N103": "H113 1.01, H117 1.01, H115 1.01", "H117": "N103 1.01"}, "bader_charges_e": {"N103": -1.21, "H117": 0.4}, "homo_lumo_gap_eV": {"r²SCAN+rVV10": 6.21, "HSE06-D3(BJ)": 6.75}}]}, "structures": {"about": "Positions in Å of the reacting groups and the atoms that hold them, with the vacuum along +z. The slab is periodic in its plane, so two bonded atoms may be printed a cell apart. The minima and saddles are r²SCAN+rVV10's.", "the path's start": "N65 0.24 8.01 12.14; N67 2.95 8.86 12.36; N69 0.77 10.75 12.34; Si79 1.31 9.18 12.82; Si81 -0.85 11.12 12.84; N103 1.17 8.92 14.52; N105 -0.83 11.13 14.58; H112 -1.72 11.51 14.93; H113 0.37 8.42 14.88; H115 1.51 9.62 15.16; H117 -0.65 10.23 15.00; O121 1.79 11.99 15.16; H122 0.82 11.84 15.00; H123 1.84 12.62 15.89", "saddle 1": "N65 0.28 8.04 12.10; N67 2.94 8.86 12.41; N69 0.71 10.70 12.21; Si79 1.32 9.23 12.94; Si81 -0.85 11.11 12.69; N103 0.80 8.68 14.50; N105 -0.64 11.11 14.51; H112 -1.30 11.76 14.93; H113 0.35 7.77 14.55; H115 1.21 9.00 15.36; H117 -0.79 10.17 14.87; O121 1.99 10.97 14.42; H122 0.45 11.25 14.66; H123 2.53 10.78 15.20", "saddle 2": "N65 0.29 8.05 12.17; N67 2.93 8.78 12.28; N69 0.71 10.74 12.31; Si79 1.45 9.33 13.10; Si81 -0.88 11.10 12.73; N103 0.52 8.78 14.61; N105 -0.87 10.93 14.53; H112 -1.79 11.13 14.91; H113 0.05 7.89 14.51; H115 1.09 8.82 15.44; H117 -0.31 9.78 14.70; O121 2.35 10.25 14.31; H122 -0.20 11.58 14.94; H123 3.19 10.57 13.95", "saddle 3": "N65 0.28 8.05 12.16; N67 2.93 8.79 12.29; N69 0.72 10.72 12.31; Si79 1.37 9.23 12.99; Si81 -0.87 11.08 12.82; N103 0.25 8.16 14.82; N105 -0.84 10.83 14.53; H112 -1.68 11.17 15.01; H113 -0.18 7.26 14.64; H115 0.77 8.15 15.69; H117 -0.47 8.89 14.90; O121 1.98 9.85 14.47; H122 0.00 11.13 15.00; H123 2.78 10.34 14.25", "the path's end": "N65 0.25 8.01 12.16; N67 2.95 8.82 12.31; N69 0.76 10.74 12.33; Si79 1.34 9.19 12.81; Si81 -0.85 11.10 12.88; N103 0.47 6.21 15.39; N105 -0.75 11.03 14.58; H112 -1.62 11.01 15.10; H113 -0.06 5.75 14.65; H115 0.04 5.95 16.27; H117 0.33 7.21 15.26; O121 1.33 9.10 14.45; H122 -0.04 10.42 14.97; H123 2.09 8.52 14.73"}, "run_times": ["search for the step's paths with the learned potential PET-MAD and D3(BJ) (123 atoms): 4,995 s on 16 vCPUs (AMD EPYC).", "first guesses at the step's saddles with the learned potential PET-MAD and D3(BJ) (123 atoms): 490 s on 16 vCPUs (AMD EPYC).", "searches for saddles and their ends with a learned potential, and not DFT, 3 runs (123 atoms): 12 to 173 s each on one shared H100.", "relaxations with a learned potential, and not DFT, 2 runs (119 to 123 atoms): 37 to 40 s each on one shared H100.", "checks of the proposed structures with the learned potential PET-MAD and D3(BJ), 2 runs (123 atoms): 59 to 224 s each on 8 vCPUs (Intel Xeon).", "search for the lowest product with the learned potential PET-MAD and D3(BJ) (123 atoms): 519 s on 16 vCPUs (AMD EPYC).", "single points of a molecule or a capped cluster in HSE06-D3(BJ), ωB97M-V, r²SCAN+rVV10, in a triple-zeta basis, in PySCF, 9 runs (3 to 21 atoms): 15 to 212 s each on 8 vCPUs (AMD EPYC, Intel Xeon).", "CCSD(T) of a molecule or a capped cluster in a triple-zeta basis, with MP2 in a quadruple-zeta one, in PySCF, 7 runs (17 to 21 atoms): 175 to 581 s each on 16 vCPUs (AMD EPYC, Intel Xeon).", "CCSD(T) of a molecule or a capped cluster in a triple-zeta basis, with MP2 in a quadruple-zeta one, in PySCF, 2 runs (3 to 4 atoms): 9 to 11 s each on 8 vCPUs (AMD EPYC)."]}